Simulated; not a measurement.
{"formula": "Ca3CuIrO6", "space_group": "C2/c", "property": "vacancy", "of": {"defect": "Ir vacancy", "charge": 0}, "method": {"name": "r²SCAN supercell, relaxed in a fixed cell", "program": "dft", "known_error": "In 25 pure metals the vacancy's energy was 0.3 eV from the measured one on average and up to 1.1 eV off, and five vacancies other than O's in compounds with a gap were 0.2 to 1.1 eV too low; no alloy or metallic compound was checked, and of magnetic compounds only two oxides, whose O vacancies were 0.3 and 0.9 eV too high."}, "notes": ["Only the neutral defect was calculated, though in a crystal with a gap a charged one may cost less.", "The values leave out spin–orbit coupling.", "The remaining notes are on the crystal's structure and ground state.", "r²SCAN binds monovalent Cu in oxides too weakly against divalent Cu and the metal, by about 0.1 eV for each Cu atom in our test against measurement. So it makes Cu₂O unstable against CuO and Cu, though the real one is stable.", "The ground state's two gaps alone don't show whether spin–orbit coupling has inverted the bands.", "With spin–orbit coupling a gap in r²SCAN is usually too narrow, unless the bands are inverted, so it needn't be nearer the real one than the gap without.", "The magnetic orders were compared without spin–orbit coupling, which is strong on Ir, and can change which is lowest.", "r²SCAN can choose the wrong magnetic order, or give one to a crystal that really has none."], "caution": "Some of these results are doubtful; see the notes after them.", "values": {"formation_energy_with_its_atom_put_in_its_element_eV": null, "element_as": null, "change_of_net_moment_muB": null}, "structure": {"cell": {"a": 8.982, "b": 9.308, "c": 6.458, "beta": 89.89}, "sites": [["Ca", "4e", 0, 0.0994, 0.25], ["Ca", "8f", 0.1887, 0.4228, 0.3775], ["Cu", "4e", 0, 0.6836, 0.25], ["Ir", "4c", 0.25, 0.25, 0], ["O", "8f", 0.0541, 0.3482, 0.0426], ["O", "8f", 0.1428, 0.0685, 0.934], ["O", "8f", 0.2154, 0.3183, 0.7054]], "relaxed_in": "r²SCAN", "starting_structure": "a measured one from the Crystallography Open Database"}, "ground_state": {"method": "r²SCAN", "program": "dft", "energy_above_hull_meV_per_atom": 38, "magnetic_order": "antiferromagnetic"}, "notes_on_the_results": {"notes": ["Those differ slightly, which adds to the error of any difference between the runs, and can by itself fail a check.", "Its energy isn't settled. It changes the moments of atoms over 5.0 Å away by up to 0.3 μB, so the supercell has left the crystal's magnetic state. In a supercell of 88 atoms that repeats every 11.1 Å, the calculation gave 3.07 eV for the vacancy, against fcc Ir (space group Fm-3m). The cell's net moment changed by 3.00 μB. A lone vacancy's energy in this crystal may be very different, so nothing here counts as a value. A learned potential (PET-OMat) gave DFT its first guess. Ten further starting structures for DFT had a new bond or two between the vacancy's anions, or one anion moved into the empty site. Those gave no clearly lower form.", "The remaining notes are on the crystal's structure and ground state.", "Without a U, the gap in r²SCAN of a compound with moments on an open d shell can be several times too narrow."]}, "run_times": {"this_property": ["The learned potential PET-OMat, relaxations of a supercell with a vacancy (87 atoms, 1 defect position): 1.9 min on 16 vCPUs (AMD EPYC).", "r²SCAN relaxation in a fixed cell, 4 runs (87 atoms, 2×2×2 k-mesh, spin-polarised): from 25 min (12 steps) to 42 min (22 steps) on 16 vCPUs (AMD EPYC), summing to 2.1 h.", "r²SCAN single point, 14 runs (spin-polarised): from 17 s (22 atoms, 32 k-points) to 5.2 min (87 atoms, 36 k-points) on 16 vCPUs (AMD EPYC), summing to 20 min.", "r²SCAN relaxation in a fixed cell, 9 runs (2×2×2 k-mesh, spin-polarised): from 2.2 min (88 atoms, 5 steps) to 5.2 min (87 atoms, 18 steps) on 16 vCPUs (AMD EPYC), summing to 34 min.", "Together these used 48 vCPU-hours.", "Its runs, timed or not, include those on the perfect crystal, but not any shared ones behind its element's energy."]}}